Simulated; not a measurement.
{"step": "RuHF4* → RuF4* + H*", "face": "RuAl(100)", "about": "Part of a network of reactions for the thermal atomic layer deposition of RuAl on itself. The slab was cut from the crystal at rev-vdW-DF2's lattice (a = 2.993 Å), and is 8.8 Å thick, with its lowest 57% of atoms held and Al outermost. In rev-vdW-DF2 it had the lowest surface energy of 8 endings of 5 low-index faces that aren't polar, each in its smallest cell, at chemical potentials midway between those of the film's equilibria with its two neighbouring solids. In rev-vdW-DF2's tests of this slab with Cl, CO and an adatom, a finer k-mesh than the energies' moved an energy of adsorption by up to 0.02 eV (0.9%), a wider cell (where the site was the same) by 0.02 eV (0.9%), and more held layers by 0.02 eV (1.2%), where the percentages are of those energies' mean size.", "method": "Plane-wave PAW DFT in our DFT code. rev-vdW-DF2 made the structures and vibrations, from starts that learned potentials proposed, and r²SCAN+rVV10, optB88-vdW and RPBE are single points on those structures. optB88-vdW is close kin to rev-vdW-DF2, so their agreement shows little, and RPBE has no dispersion, so it binds large fragments too weakly. A star marks what is adsorbed. Each fragment is alone in its cell on a clean face, where a film that grows is crowded and rough. Energies are electronic, with no zero-point energy unless they say so. The slab is Al48Ru36, with its lowest 48 atoms held, in a cell of 1.07 nm² by 25 Å, with a dipole correction. Its k-mesh is 2×2 shifted for structures and 3×3 for energies, which are extrapolated from a Gaussian smearing of 0.2 eV. Each energy had a search for lower electronic states. rev-vdW-DF2's also tested for a magnet, and the other methods have spin only where it found one. Wavenumbers are with the slab held still, so by the reduced mass the stretch of a bond to one of its atoms is too low, by up to about half where that atom is much the lighter. Reactants and products are each at their lowest found, and apart, from runs that aren't among those timed here. Atoms count as bonded within 1.22 times the sum of their covalent radii plus 0.1 Å, and hollows of different stacking aren't told apart.", "search": "The learned potential PET-MAD began 18 scans and 40 guesses with the bonds half made, and refined the lowest, which it also tried at 24 other places. Another learned potential climbed from 32 copies of the lowest tops. DFT tried 1 of the lowest paths, and a lower one may exist. Moves between sites and conformers are taken to be faster than the step. One calculator jumped between all these structures, which is the likely cause of any warning on its trajectory's energy.", "known_errors": ["Against 15 barriers of small molecules on Ru, Rh, Ir and NiAl, derived from measurements (three are those of functionals that match molecular beams, one of them RPBE), the mean absolute error was 0.41 eV (46% of the mean size) in rev-vdW-DF2, 0.50 (55%) in r²SCAN+rVV10, 0.35 (39%) in optB88-vdW and 0.16 (18%) in RPBE. On average rev-vdW-DF2 put the 7 from the gas 0.56 eV (77%) too low, the 5 splittings on the surface 0.29 eV (31%) too low and the 3 recombinations 0.28 eV (22%) too high. In rev-vdW-DF2, 29 differences between them of over 0.2 eV (0.87 on average) were 58% off, and 86% had the right sign. So rev-vdW-DF2 missed our pass mark (0.2 eV and 25%, with differences under 50% off and 85% right in sign). RPBE met it. Trends between faces are barely tested. No measured case had a halogen, a precursor or a large ligand, or was on Mo or a silicide.", "In all 26 whole reactions that were checked against tabulated enthalpies (of metal halides, carbonyls and RuO₄), all four methods put the way from the gaseous precursor to the film too far uphill, by a mean 1.6 to 1.9 eV a molecule (47% to 57% of the mean size). Their spread doesn't show this error, and how it's shared among the steps is unknown.", "A random 162 steps were searched again on PET-MAD alone, about three times as hard and from another seed. In rev-vdW-DF2 its top was over 0.1 eV lower (about 14% of a typical barrier) in 24, and that much higher in 11. Only 10 of the lower ones were converged saddles that lead to the products, and those were at most 0.5 eV lower.", "As a test of the program alone, VASP made r²SCAN+rVV10 single points on the same structures for 1099 steps of smaller fragments without spin. Its barriers differed from our DFT code's by a mean 0.004 eV (0.6% of their mean size), and by at most 0.03."], "outcome": "The top is a saddle that was converged on DFT's forces, with a negative curvature along its mode. DFT relaxations from its two sides gave the structures before and after it. Those could stop at 0.05 eV/Å, so either may be a shelf and no true minimum.", "top_above_the_reactants_eV": {"rev-vdW-DF2": 0.55, "r²SCAN+rVV10": 0.46, "optB88-vdW": 0.6, "RPBE": 0.67, "range": "0.21 eV, 37% of their mean size (0.14 eV without RPBE)"}, "reaction_energy_eV": {"rev-vdW-DF2": -0.23, "r²SCAN+rVV10": -0.15, "optB88-vdW": -0.28, "RPBE": -0.25, "range": "0.13 eV, 57% of their mean size (0.13 eV without RPBE)", "signs": "agree"}, "rates": {"about": "By transition-state theory, at kT/h over the highest in free energy of the top and the two sides, with no tunnelling, diffusion or count of equivalent paths. Where two fragments meet, a constant is per site, and is to be multiplied by both coverages. The adsorbate's atoms vibrate harmonically on a rigid slab, with imaginary modes and those under 50 cm⁻¹ raised to that, which understates the entropy of what is loosely bound.", "°C": [200, 300, 400], "forward": {"rev-vdW-DF2_zero_point_change_to_the_top_eV": -0.03, "rev-vdW-DF2_prefactor_over_the_top_at_300_°C_per_s": "7.2e+12", "log10_rate_constant_per_s": {"rev-vdW-DF2": [7.2, 8.2, 8.9], "r²SCAN+rVV10": [8.2, 9.0, 9.6], "optB88-vdW": [6.7, 7.8, 8.6], "RPBE": [5.9, 7.2, 8.0], "range": [2.3, 1.8, 1.6], "range_without_RPBE": [1.5, 1.2, 1.0]}}, "backward": {"rev-vdW-DF2_zero_point_change_to_the_top_eV": 0.01, "rev-vdW-DF2_prefactor_over_the_top_at_300_°C_per_s": "5.8e+12", "log10_rate_constant_per_s": {"rev-vdW-DF2": [4.3, 5.8, 6.8], "r²SCAN+rVV10": [6.2, 7.3, 8.1], "optB88-vdW": [3.3, 4.9, 6.1], "RPBE": [2.8, 4.5, 5.8], "range": [3.4, 2.8, 2.3], "range_without_RPBE": [2.9, 2.4, 2.0]}}}, "in_rev-vdW-DF2": {"apart": {"RuHF4*": "Ru to 4 Al; F to 1 Al (×4)", "RuF4*": "Ru to 4 Al and 1 Ru; F to 1 Al (×4)", "H*": "H to 1 Al"}, "along_the_path": {"before": {"eV_against_the_top_on_the_structures_mesh": -0.1, "parting_Ru1–H6_Å": 1.66, "bonded": "Ru to 4 Al and 1 Ru; F to 1 Al (×4); H to 2 Al and 1 Ru"}, "top": {"eV_against_the_top_on_the_structures_mesh": 0.0, "parting_Ru1–H6_Å": 1.96, "bonded": "Ru to 4 Al and 1 Ru; F to 1 Al (×4); H to 2 Al and 1 Ru"}, "after": {"eV_against_the_top_on_the_structures_mesh": -0.29, "parting_Ru1–H6_Å": 2.65, "bonded": "Ru to 4 Al and 1 Ru; F to 1 Al (×4); H to 2 Al and 2 Ru"}}, "at_the_top": {"bonds_to_the_slab_Å": {"Ru1–Al(s)": [2.78, 2.78, 2.85, 2.85], "Ru1–Ru(s)": [3.0], "F2–Al(s)": [1.79], "F3–Al(s)": [1.78], "F4–Al(s)": [1.79], "F5–Al(s)": [1.78], "H6–Ru(s)": [1.73], "H6–Al(s)": [1.81, 1.81]}, "own_bonds_Å": {"Ru1–F2": 2.1, "Ru1–F3": 2.13, "Ru1–F4": 2.1, "Ru1–F5": 2.13, "Ru1–H6": 1.96}, "bader_charge_e": -3.17, "bader_charges_e": {"Ru1": 0.67, "F2": -0.83, "F3": -0.83, "F4": -0.83, "F5": -0.83, "H6": -0.54}, "work_function_eV": {"clean": 3.36, "with_it": 4.21}, "d_band_centre_of_the_bonded_atoms_when_clean_eV": -1.24, "largest_move_of_a_slab_atom_Å": 0.33, "wavenumbers_cm-1": "665i 63 68 112 145 183 190 194 352 359 373 373 440 440 449 456 1319 1482", "structure_Å": "Ru1 0.00 0.00 1.86; F2 -0.42 2.06 1.94; F3 -2.10 -0.34 1.97; F4 2.06 0.41 1.94; F5 0.49 -2.07 1.97; H6 -0.58 -0.88 0.21; Ru(s) 0.02 0.02 -1.14; Al(s) -0.41 2.16 0.15; Al(s) 2.15 0.45 0.15; Al(s) -2.30 -0.29 0.20; Al(s) 0.62 -2.23 0.20"}}, "run_times": ["a search for a fragment's poses with the learned potential PET-MAD (90 atoms): 665 s on 16 vCPUs (AMD EPYC).", "a search for a step's saddles with the learned potential PET-MAD (90 atoms): 1,041 s on 16 vCPUs (Intel Xeon).", "rev-vdW-DF2 search for a saddle and its ends in our DFT code, with the learned potential PET-MAD choosing the steps (90 atoms): 263 s on 16 vCPUs (AMD EPYC).", "rev-vdW-DF2 relaxation of a slab in our DFT code (84 atoms): 28 s on 16 vCPUs (AMD EPYC).", "rev-vdW-DF2 single point on a slab in our DFT code, with a search for lower electronic states, 3 runs (84 to 90 atoms): 19 to 663 s each on 16 vCPUs (AMD EPYC, Intel Xeon).", "r²SCAN+rVV10 single point on a slab in our DFT code, with a search for lower electronic states, 2 runs (84 to 90 atoms): 89 to 125 s each on 16 vCPUs (AMD EPYC).", "optB88-vdW single point on a slab in our DFT code, with a search for lower electronic states, 2 runs (84 to 90 atoms): 42 to 66 s each on 16 vCPUs (AMD EPYC, Intel Xeon).", "RPBE single point on a slab in our DFT code, with a search for lower electronic states, 2 runs (84 to 90 atoms): 21 to 44 s each on 16 vCPUs (AMD EPYC).", "searches for saddles and their ends with a learned potential, and not DFT (90 atoms): 41 s on one shared H100.", "rev-vdW-DF2 force constants of an adsorbate by finite differences in our DFT code (90 atoms): 828 s on 16 vCPUs (Intel Xeon)."]}